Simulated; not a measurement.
{"material": "AlN with In on 12.5% of the cation sites and Gd on 12.5% of the cation sites, stress-free", "series": ["AlN with 6 X on cation sites and 6 Gd on cation sites, in a cell of 48 formula units, stress-free: the element X changes", "AlN with 6 In on cation sites and 6 X on cation sites, in a cell of 48 formula units, stress-free: the element X changes", "AlN with n In on cation sites and n Gd on cation sites, in a cell of 48 formula units, stress-free: the number n changes"], "method": "Plane-wave PAW DFT in our DFT code, with static nuclei, in a neutral periodic cell of 48 formula units, Al36In6Gd6N48. Structures were searched with the learned potential PET-MAD, which also proposed the steps, and relaxed on r²SCAN+rVV10's forces at the k-point (¼, ¼, ¼). Values in r²SCAN, PBEsol and LDA are each relaxed again in that functional, on its own lattice, and HSE06's are single points on the r²SCAN+rVV10 structures. Energies, gaps and charges are taken on four k-points that include Γ, after a search for lower electronic states, which also tries spin in the main method, and in the others if the gap is narrow. A gap is between the last filled and the first empty level there, a defect's included. The smooth cutoff is centred at 570 eV, or 510 eV in HSE06. The cell's size and c/a are free, and it keeps its hexagonal shape. The cations are in one fixed quasi-random arrangement. The 4f shell of Gd is held in the core. Coordinations are Hoppe's effective ones, with their weighted bond lengths. The dopants' and vacancies' sites aren't searched again in the reversed state, so it can differ in energy. Uniform reversal is a climbing elastic band on which the columns of atoms along c are held in step. The atoms are otherwise free. A barrier is its top over the starting state. That top wasn't tested for a second unstable direction, so a lower way may lie beside it. The polarisation is half the charge that a reversal moves along c, by Berry phases. Those phases, and the images' and the reversed state's energies, are at (¼, ¼, ¼). The steepest slope is the field along c at which the band's own path would run downhill throughout. Nothing is relaxed in a field, so it only estimates the intrinsic coercive field. Real films switch by nuclei and moving walls, at lower fields. The free path holds no atoms, and its barrier depends on the cell's size. It was searched with PET-MAD, on which its way between the saddles rests. The other methods have only the saddle that is highest in the main one.", "known_errors": ["The checks against measurements give mean differences, for r²SCAN+rVV10 unless another method is named. Our marks were set beforehand. A value's is in brackets, and changes between compositions or stresses have to be within 50% of their size, with 80% going the right way.", "The polarisation, against the remanent one of AlScN, AlBN, AlYN, AlGdN, GaScN and ZnMgO films: 7% off on 15 values (mark 10%); the changes are 37% off; 6 of 6 go the right way. This met our marks.", "The steepest slope of a uniform reversal's energy against its polarisation, in stress-free cells, against alloy films' coercive fields: 4.0 times as large on 9 values (mark 50%). This missed our marks. In clamped AlScN it's 6 times. Films switch by nuclei and moving walls.", "That slope's relative changes, against those of coercive fields: the changes are 39% off; 12 of 14 go the right way. This met our marks.", "Barriers have no measured values. Other dopants weren't checked, nor the effects of vacancies.", "VASP's r²SCAN+rVV10 differs by 1% on 6 barriers (of 228 meV per formula unit on average).", "In undoped crystals, on 24 barriers (of 409 meV per formula unit on average), the differences from the RPA are 3% for r²SCAN+rVV10, 4% for r²SCAN, 8% for PBEsol, 4% for LDA and 2% for HSE06.", "The free path is searched twice, the second time harder, and the lower sound one is kept. ", "Our DFT code warns that the Berry phases' mesh is coarse, but 2×2×4 k-points changed 7 polarisations by 0.2% at most.", "Another quasi-random arrangement of the dopants changed 12 uniform barriers by 4% on average, and 19 meV per formula unit at most."], "starting_state": {"r²SCAN+rVV10": {"a_A": 3.246, "c_A": 5.165, "c_over_a": 1.591, "mean_u": 0.3837, "least_and_most_buckling_of_a_column_A": [0.31, 0.72], "volume_per_cation_site_A3": 23.57, "by_element": {"Al": {"coordination": 4.0, "bond_A": 1.91, "bader_charge_e": 2.49}, "Gd": {"coordination": 4.0, "bond_A": 2.233, "bader_charge_e": 1.86}, "In": {"coordination": 4.0, "bond_A": 2.141, "bader_charge_e": 1.54}, "N": {"coordination": 3.6, "bond_A": 1.937, "bader_charge_e": -2.29}}}, "gap_eV": {"r²SCAN+rVV10": 3.02, "HSE06": 3.79}}, "uniform_reversal": {"by the layered hexagonal structure": {"motion": "Each buckled layer flattens, and buckles the other way.", "barrier_meV_per_formula_unit": {"r²SCAN+rVV10": 273.5, "r²SCAN": 281.9, "PBEsol": 233.3, "LDA": 236.0, "HSE06": 272.3}, "polarisation_uC_per_cm2": {"r²SCAN+rVV10": 121.4, "r²SCAN": 121.2, "PBEsol": 121.0, "LDA": 123.0}, "steepest_slope_as_a_field_there_and_back_MV_per_cm": {"r²SCAN+rVV10": [30.7, 30.4], "r²SCAN": [31.4, 31.3], "PBEsol": [26.6, 26.5], "LDA": [27.3, 27.1]}, "reversed_state's_energy_meV_per_formula_unit": {"r²SCAN+rVV10": 2.1, "r²SCAN": 1.9, "PBEsol": 1.3, "LDA": 1.5}, "r²SCAN+rVV10": {"anions'_mean_travel_against_the_cations_A": 1.2, "effective_charge_of_an_anion_over_that_travel_e": -2.98, "images": {"charge_switched_uC_per_cm2": [0.0, 6.8, 16.9, 31.3, 52.9, 83.4, 122.0, 159.2, 189.1, 210.7, 225.6, 235.8, 242.9], "energy_meV_per_formula_unit": [0.0, 14.9, 57.9, 121.3, 193.2, 251.6, 273.4, 252.7, 196.1, 125.1, 61.0, 17.3, 2.1], "largest_force_left_eV_per_A": 0.03}}, "top": {"r²SCAN+rVV10": {"a_A": 3.432, "c_A": 4.448, "c_over_a": 1.296, "mean_u": 0.5005, "least_and_most_buckling_of_a_column_A": [-0.01, 0.01], "volume_per_cation_site_A3": 22.69, "by_element": {"Al": {"coordination": 4.2, "bond_A": 1.954, "bader_charge_e": 2.5}, "Gd": {"coordination": 4.7, "bond_A": 2.258, "bader_charge_e": 1.86}, "In": {"coordination": 4.7, "bond_A": 2.173, "bader_charge_e": 1.61}, "N": {"coordination": 3.9, "bond_A": 1.989, "bader_charge_e": -2.31}}}, "gap_eV": {"r²SCAN+rVV10": 2.28, "HSE06": 2.99}}}}, "lowest_free_path_found": {"search": "PET-MAD relaxed 10 paths, towards 1 reversed state. The one that was kept, by its r²SCAN+rVV10 top, began as the route by the layered hexagonal structure, taken by single columns. It has 18 high summits in PET-MAD, of which r²SCAN+rVV10 refined 1.", "barrier_meV_per_formula_unit": {"r²SCAN+rVV10": 75.3, "r²SCAN": 69.1, "PBEsol": 74.0, "LDA": 79.0, "HSE06": 67.0}, "r²SCAN+rVV10": {"barrier_eV_per_cell": 3.61, "barrier_over_the_lowest_uniform_one": 0.28, "columns_at_the_top": {"under a fifth of the way": 9, "on their way": 1, "over four fifths of the way": 14}}, "top": {"r²SCAN+rVV10": {"a_A": 3.256, "c_A": 5.271, "c_over_a": 1.619, "mean_u": 0.5271, "least_and_most_buckling_of_a_column_A": [-0.73, 0.74], "volume_per_cation_site_A3": 24.2, "by_element": {"Al": {"coordination": 3.9, "bond_A": 1.903, "bader_charge_e": 2.49}, "Gd": {"coordination": 4.0, "bond_A": 2.241, "bader_charge_e": 1.89}, "In": {"coordination": 4.0, "bond_A": 2.144, "bader_charge_e": 1.56}, "N": {"coordination": 3.5, "bond_A": 1.93, "bader_charge_e": -2.3}}}, "gap_eV": {"r²SCAN+rVV10": 2.84, "HSE06": 3.56}}}, "changes": {"from": "AlN, stress-free", "the barrier to uniform reversal by the layered hexagonal structure, in meV per formula unit": {"r²SCAN+rVV10": 47.3, "r²SCAN": 47.1, "PBEsol": 38.8, "LDA": 41.9, "HSE06": 48.7, "methods_agree_on_the_sign": "yes"}, "the barrier on the lowest free path found, in meV per formula unit": {"r²SCAN+rVV10": -19.7, "r²SCAN": -22.3, "PBEsol": -18.5, "LDA": -17.0, "HSE06": -25.0, "methods_agree_on_the_sign": "yes"}, "the polarisation that reverses by the layered hexagonal structure, in μC/cm²": {"r²SCAN+rVV10": -13.6, "r²SCAN": -13.5, "PBEsol": -12.8, "LDA": -13.0, "methods_agree_on_the_sign": "yes"}}, "r²SCAN+rVV10_structure_at_the_top_by_the_layered_hexagonal_structure": {"cell_A": [[10.297, 0.0, 0.0], [0.0, 11.89, 0.0], [0.0, 0.0, 8.896]], "fractional_positions": {"Al": "0.9930 0.0080 0.9681; 0.1475 0.2504 0.9813; 0.9941 0.1620 0.2268; 0.1614 0.4138 0.2056; 0.9935 0.0052 0.4740; 0.1503 0.2526 0.4617; 0.9938 0.1661 0.7148; 0.1524 0.4106 0.7371; 0.9952 0.5007 0.9559; 0.0015 0.6717 0.2390; 0.1545 0.9253 0.2343; 0.9981 0.4995 0.4851; 0.1560 0.7595 0.4748; 0.9916 0.6658 0.7045; 0.1536 0.9225 0.7093; 0.3231 0.1750 0.2259; 0.5045 0.4062 0.2237; 0.5098 0.2443 0.4649; 0.3365 0.4907 0.9707; 0.5086 0.7493 0.9504; 0.5030 0.9260 0.2301; 0.5061 0.7573 0.4891; 0.5084 0.9181 0.7125; 0.8391 0.2468 0.9586; 0.6750 0.1575 0.2382; 0.6751 0.9961 0.4729; 0.8355 0.2467 0.4805; 0.6775 0.1578 0.7028; 0.8381 0.4146 0.7180; 0.6735 0.5060 0.9548; 0.8363 0.7497 0.9581; 0.8435 0.9180 0.2344; 0.6758 0.4997 0.4834; 0.8375 0.7534 0.4812; 0.6763 0.6717 0.7154; 0.8392 0.9168 0.7077", "Gd": "0.1526 0.7531 0.9676; 0.5078 0.2462 0.9717; 0.3329 0.6659 0.2221; 0.3277 0.4875 0.4757; 0.8420 0.4126 0.2202; 0.6710 0.6736 0.2216", "In": "0.3293 0.0006 0.9733; 0.3330 0.0042 0.4707; 0.3203 0.1710 0.7190; 0.5106 0.4124 0.7186; 0.3296 0.6686 0.7214; 0.6795 0.9905 0.9712", "N": "0.9966 0.0055 0.2284; 0.1486 0.2513 0.2197; 0.9970 0.1649 0.4743; 0.1396 0.4062 0.4719; 0.9946 0.0058 0.7145; 0.1423 0.2548 0.7247; 0.9930 0.1666 0.9683; 0.1543 0.4147 0.9709; 0.0247 0.5174 0.2214; 0.1484 0.7663 0.2402; 0.9973 0.6629 0.4803; 0.1472 0.9200 0.4731; 0.9996 0.5018 0.7205; 0.1434 0.7610 0.7043; 0.9741 0.6539 0.9642; 0.1457 0.9335 0.9709; 0.3312 0.0050 0.2270; 0.5077 0.2398 0.2371; 0.3248 0.1914 0.4548; 0.5271 0.4053 0.4660; 0.3295 0.9857 0.7178; 0.5147 0.2317 0.6994; 0.3070 0.1781 0.9905; 0.5110 0.4327 0.9731; 0.3343 0.4674 0.2042; 0.4981 0.7751 0.2244; 0.3326 0.6869 0.4811; 0.5164 0.9161 0.4813; 0.3166 0.4828 0.7416; 0.5182 0.7574 0.7158; 0.3543 0.6575 0.9644; 0.5018 0.9062 0.9617; 0.6720 0.9959 0.2366; 0.8336 0.2293 0.2301; 0.6748 0.1596 0.4718; 0.8364 0.4161 0.4879; 0.6758 0.9970 0.7077; 0.8331 0.2481 0.7095; 0.6935 0.1628 0.9687; 0.8355 0.4111 0.9511; 0.6520 0.4909 0.2187; 0.8567 0.7628 0.2329; 0.6697 0.6666 0.4868; 0.8378 0.9171 0.4747; 0.6863 0.5097 0.7207; 0.8364 0.7547 0.7072; 0.6734 0.6719 0.9514; 0.8559 0.9047 0.9679"}}, "run_times": ["one route's r²SCAN+rVV10 relaxations and elastic bands in our DFT code, with starts and steps from PET-MAD (96 atoms): 785 s on 8 vCPUs (AMD EPYC 9755).", "a search for paths with PET-MAD, and its r²SCAN+rVV10 saddles in our DFT code, 2 runs (96 atoms): 2,698 to 6,974 s each on 16 vCPUs (Intel Xeon Platinum 8259CL, Intel Xeon Platinum 8488C).", "r²SCAN+rVV10 single points in our DFT code, with a search for lower electronic states and Bader charges (96 atoms): 668 s on 8 vCPUs (AMD EPYC 9755).", "the phases, bands and saddle relaxed again in r²SCAN, in our DFT code, with steps from PET-MAD (96 atoms): 389 s on 8 vCPUs (AMD EPYC 9755).", "r²SCAN single points in our DFT code, with a search for lower electronic states (96 atoms): 257 s on 8 vCPUs (AMD EPYC 9755).", "the phases, bands and saddle relaxed again in PBEsol, in our DFT code, with steps from PET-MAD (96 atoms): 340 s on 8 vCPUs (AMD EPYC 9755).", "PBEsol single points in our DFT code, with a search for lower electronic states (96 atoms): 166 s on 8 vCPUs (AMD EPYC 9755).", "the phases, bands and saddle relaxed again in LDA, in our DFT code, with steps from PET-MAD (96 atoms): 430 s on 8 vCPUs (AMD EPYC 9755).", "LDA single points in our DFT code, with a search for lower electronic states (96 atoms): 149 s on 8 vCPUs (AMD EPYC 9755).", "HSE06 single points in our DFT code, with a search for lower electronic states (96 atoms): 36 s on one H100.", "r²SCAN+rVV10 single points in our DFT code, with a search for lower electronic states and Berry phases (96 atoms): 351 s on 8 vCPUs (AMD EPYC 9755).", "r²SCAN single points in our DFT code, with a search for lower electronic states and Berry phases (96 atoms): 320 s on 8 vCPUs (AMD EPYC 9755).", "PBEsol single points in our DFT code, with a search for lower electronic states and Berry phases (96 atoms): 344 s on 8 vCPUs (AMD EPYC 9755).", "LDA single points in our DFT code, with a search for lower electronic states and Berry phases (96 atoms): 251 s on 8 vCPUs (AMD EPYC 9755)."]}